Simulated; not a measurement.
{"material": "amorphous SiO₂/largely crystalline HfO₂ with an oxide layer of 50% La and 50% Zr, at 3.6×10¹⁴ cations/cm²", "family": "thinner and thicker dipole layers between amorphous silica and largely crystalline hafnia", "design": {"dopant": "La", "codopant": "Zr", "share": 50, "cations": 4}, "added_cations_1e14_per_cm2": {"La": 1.81, "Zr": 1.81}, "method": "Learned potentials made this structure. NEP89 quenched the two films, and PET-MAD relaxed them, and then, with every mass set to 25 u, melted the middle of the stack at 5000 K, held it at 3200 K for 4.5 ps, cooled it to 1400 K in 9 ps and then to 100 K, and relaxed it. r²SCAN at 500 eV (PAW, Γ point, dipole correction) then relaxed it for up to 12 steps, towards 0.12 eV/Å. Atoms tagged 0 stayed where the potentials put them, and those tagged 2 moved as one body. The undoped stacks' and crystalline oxides' values were calculated beforehand in the DFT code, with the same PAW files. A threshold shift is the vacuum step of a blank, which is the same stack with a layer of HfO₂, less this stack's. The blank's layer has as many cations as this one. What HSE06 adds to the blank is taken from a blank with eight. No cell was tested for whether bonds still join the silica to the hafnia.", "check_against_measurements": "At this dose the method failed its check. With La, Al and Y, mean shifts from the blank were 0.165 V off, where predicting no shift gives 0.166, though the three came out in the measured order. From the stack with no layer, which wasn't the check's zero, they were 0.05 V off. The measured values were interpolated or scaled from other doses, and the other elements and quantities are unchecked at this one. Measured with La alone, in other stacks: −55 mV for each 10¹⁴/cm² (Suarez-Segovia et al., IEEE Electron Device Letters), and −0.35 V from a cap of unknown dose (Sato et al., VLSI Symposium 2008). No measured shift was compared for Zr.", "limits": "There is no silicon channel, gate metal or fixed charge, and the layer was put at the interface by hand. The potentials have no explicit long-range electrostatics. PET-MAD's energies favour large dipoles more than r²SCAN's do, so it probably exaggerates differences between layers. The slab's free faces can set its gap. The melt's height is fixed by an assumed volume for each oxide, which the added thickness mostly repeats.", "note": "This is one small glass. Its step scatters from glass to glass by 0.6 to 1.2 V, depending on the layer, so only the mean of many is a prediction. A state's shares are as the DFT code divides it among the atoms, and another division would give other shares.", "zero_of_the_shifts": "The blank only adds HfO₂ to HfO₂, which should shift nothing, yet its vacuum step lies 0.21 ± 0.05 V from that of the stack with no layer, for an unknown cause. So the zero of these shifts is unsure by about that much, and those from the blank were mostly more negative than the measured ones.", "threshold_shift_of_all_cells_V": {"mean": -0.257, "standard_error": 0.071, "cells": 127, "mean_from_the_stack_with_no_layer": -0.046}, "r2SCAN": {"vacuum_step_hafnia_less_silica_eV": -0.869, "slab_gap_eV": 3.915, "highest_filled_state_shares": {"O": 0.95, "Si": 0.0, "Hf": 0.05, "La": 0.0, "Zr": 0.0}, "lowest_empty_state_shares": {"O": 0.41, "Si": 0.0, "Hf": 0.56, "La": 0.03, "Zr": 0.0}, "threshold_shift_V": -0.46, "largest_force_left_eV_per_angstrom": 0.148, "dopants": {"La": {"effective_coordination_number": 4.84, "oxygen_bond_angstrom": 2.405, "share_of_its_oxygens_on_Si": 0.3, "share_of_its_oxygens_on_Hf": 0.8}, "Zr": {"effective_coordination_number": 5.47, "oxygen_bond_angstrom": 2.092, "share_of_its_oxygens_on_Si": 0.27, "share_of_its_oxygens_on_Hf": 0.82}}, "Si_O_Si_bridges": 42, "oxygens_on_one_Si": 12, "O_O_bonds": 0}, "structure_from_the_learned_potentials": {"cell_angstrom": [10.5, 10.5, 28.0], "elements": "O Si O O Si O O O Si O O O Si Si O O Si O O Si Si Si O O O O O O O Si Si O O Si O Si Si O Si O O O O O O O Si O O Si O Si O Si O Si O O O Si O O O Si O O Si Si O O O O O O Hf O O Hf O Hf O Hf O O Hf O O O O O O Hf O O Hf Hf O O Hf O Hf O O O O O O Hf Hf Hf O Hf O Hf Hf O Hf O O O O Hf O O O Hf Hf O O Hf O O O Hf O O Hf O O O Hf O O O La O O O O La O Zr O O Zr", "tags": "11101001111001111000000001101101110011010000100011111010011010010000101122212222121121212211212111112211211111222112112211221221122212111222122111111111111", "positions_angstrom": [[9.67, 0.869, 12.794], [9.24, 0.712, 11.247], [5.946, 6.117, 9.236], [5.727, 4.44, 7.37], [4.45, 8.417, 11.511], [9.86, 3.636, 5.97], [4.069, 10.345, 7.709], [7.717, 7.814, 10.475], [1.872, 1.39, 16.14], [6.868, 3.72, 9.654], [3.556, 8.205, 18.622], [3.89, 1.062, 5.366], [5.192, 7.603, 6.154], [7.266, 2.128, 9.558], [0.917, 4.924, 10.131], [3.182, 5.868, 9.282], [1.594, 6.205, 9.381], [2.062, 2.992, 5.719], [9.553, 6.292, 6.128], [6.739, 4.906, 8.528], [4.602, 10.347, 6.164], [10.162, 10.208, 6.596], [0.714, 2.523, 7.907], [4.682, 3.587, 5.282], [3.867, 2.398, 7.625], [5.788, 7.978, 12.312], [2.206, 0.887, 12.326], [0.279, 1.008, 5.799], [8.698, 2.092, 8.725], [8.555, 8.734, 9.44], [3.622, 2.554, 6.005], [1.4, 7.477, 10.452], [4.632, 1.97, 12.292], [7.401, 7.812, 12.05], [6.201, 0.14, 6.331], [4.479, 6.776, 8.998], [1.716, 7.522, 12.096], [0.02, 1.538, 10.502], [4.22, 1.172, 8.651], [3.333, 1.183, 9.978], [7.399, 4.626, 5.394], [4.439, 8.884, 5.456], [8.222, 4.952, 7.841], [5.248, 6.187, 5.36], [5.851, 1.394, 9.079], [1.017, 6.368, 7.836], [5.783, 4.693, 5.778], [9.318, 7.638, 8.464], [1.123, 6.043, 12.545], [0.544, 4.732, 11.693], [4.257, 9.964, 11.72], [3.629, 0.96, 11.584], [9.418, 5.419, 14.2], [8.778, 4.847, 6.295], [7.787, 1.429, 10.975], [7.301, 9.563, 6.834], [8.658, 9.953, 6.055], [1.278, 3.618, 12.593], [3.353, 7.468, 12.245], [10.303, 7.266, 7.22], [7.525, 6.272, 12.578], [10.142, 0.188, 8.15], [4.367, 7.405, 7.525], [8.423, 5.003, 12.973], [7.586, 9.566, 8.437], [0.325, 8.695, 6.566], [10.347, 1.604, 8.918], [0.586, 2.57, 6.291], [7.581, 3.814, 13.694], [6.732, 8.081, 6.432], [9.296, 9.768, 10.471], [4.481, 8.069, 9.96], [8.717, 9.353, 20.703], [5.218, 6.63, 20.902], [1.718, 8.105, 22.288], [6.896, 8.508, 18.721], [3.459, 1.709, 22.712], [10.464, 0.268, 21.182], [5.211, 4.101, 20.706], [10.464, 5.517, 21.189], [6.098, 10.29, 14.606], [5.22, 8.104, 22.293], [8.01, 1.647, 15.304], [1.374, 2.293, 17.379], [6.965, 0.266, 21.189], [0.794, 0.564, 15.111], [6.963, 1.706, 22.717], [3.155, 5.647, 18.979], [10.468, 9.4, 22.655], [1.715, 6.63, 20.9], [0.877, 6.741, 15.212], [7.648, 1.393, 17.35], [1.714, 1.381, 20.896], [8.302, 5.186, 16.419], [8.712, 2.853, 22.293], [1.982, 9.594, 18.536], [6.884, 5.682, 19.089], [4.934, 6.631, 17.001], [7.967, 9.727, 14.746], [9.424, 4.586, 11.757], [1.712, 2.852, 22.29], [6.971, 9.4, 22.666], [2.445, 10.446, 16.7], [1.297, 8.17, 17.314], [3.467, 6.96, 22.712], [7.471, 7.806, 15.242], [3.645, 3.1, 18.699], [4.904, 1.707, 18.76], [0.897, 1.741, 13.448], [2.849, 6.795, 17.223], [10.464, 1.706, 22.713], [3.465, 5.517, 21.187], [8.716, 6.631, 20.901], [1.379, 8.883, 15.206], [1.9, 3.98, 18.504], [8.714, 1.383, 20.9], [8.659, 5.021, 18.402], [6.866, 0.892, 19.117], [3.47, 9.403, 22.664], [10.469, 6.958, 22.716], [8.315, 10.05, 16.98], [8.823, 8.915, 18.55], [5.223, 9.351, 20.707], [5.215, 1.379, 20.903], [9.198, 7.108, 17.793], [8.718, 8.104, 22.29], [6.964, 5.516, 21.19], [0.05, 5.046, 19.033], [0.006, 10.13, 18.99], [3.464, 0.267, 21.186], [6.955, 4.149, 22.667], [1.721, 9.352, 20.703], [1.975, 4.966, 16.731], [5.212, 2.854, 22.292], [5.743, 1.9, 16.942], [9.852, 8.841, 15.296], [5.427, 7.305, 18.81], [8.706, 4.103, 20.709], [6.969, 6.956, 22.718], [1.712, 4.101, 20.706], [8.831, 3.514, 15.358], [10.457, 4.148, 22.663], [3.46, 4.152, 22.664], [3.544, 0.341, 19.104], [5.093, 7.036, 14.672], [3.536, 5.272, 14.42], [8.155, 8.938, 12.882], [0.212, 3.223, 14.893], [8.697, 3.074, 17.553], [5.384, 1.897, 14.389], [3.216, 7.989, 15.47], [9.28, 6.934, 15.686], [1.261, 8.637, 13.138], [2.754, 2.156, 14.989], [1.678, 4.939, 14.631]]}, "structure_after_r2SCAN": {"cell_angstrom": [10.5, 10.5, 28.0], "elements": "O Si O O Si O O O Si O O O Si Si O O Si O O Si Si Si O O O O O O O Si Si O O Si O Si Si O Si O O O O O O O Si O O Si O Si O Si O Si O O O Si O O O Si O O Si Si O O O O O O Hf O O Hf O Hf O Hf O O Hf O O O O O O Hf O O Hf Hf O O Hf O Hf O O O O O O Hf Hf Hf O Hf O Hf Hf O Hf O O O O Hf O O O Hf Hf O O Hf O O O Hf O O Hf O O O Hf O O O La O O O O La O Zr O O Zr", "tags": "11101001111001111000000001101101110011010000100011111010011010010000101122212222121121212211212111112211211111222112112211221221122212111222122111111111111", "positions_angstrom": [[9.508, 0.718, 12.726], [9.157, 0.633, 11.175], [5.942, 6.118, 9.231], [5.727, 4.44, 7.37], [4.384, 8.285, 11.544], [9.86, 3.636, 5.97], [4.069, 10.345, 7.709], [7.65, 7.725, 10.429], [1.268, 0.865, 16.142], [6.861, 3.713, 9.642], [3.049, 7.498, 18.508], [3.89, 1.062, 5.366], [5.192, 7.603, 6.154], [7.259, 2.126, 9.508], [1.007, 4.709, 10.039], [3.204, 5.817, 9.244], [1.602, 6.076, 9.35], [2.062, 2.992, 5.719], [9.553, 6.292, 6.128], [6.739, 4.906, 8.528], [4.602, 10.347, 6.164], [10.162, 10.208, 6.596], [0.714, 2.523, 7.907], [4.682, 3.587, 5.282], [3.867, 2.398, 7.625], [5.68, 7.616, 12.225], [2.095, 0.521, 12.238], [0.279, 1.008, 5.799], [8.703, 2.108, 8.696], [8.502, 8.672, 9.438], [3.622, 2.554, 6.005], [1.311, 7.293, 10.437], [4.365, 1.816, 12.502], [7.303, 7.511, 11.986], [6.201, 0.14, 6.331], [4.479, 6.776, 8.998], [1.583, 7.299, 12.075], [-0.026, 1.478, 10.5], [4.22, 1.172, 8.651], [3.365, 1.106, 10.0], [7.399, 4.626, 5.394], [4.439, 8.884, 5.456], [8.222, 4.952, 7.841], [5.248, 6.187, 5.36], [5.841, 1.409, 9.032], [1.017, 6.368, 7.836], [5.783, 4.693, 5.778], [9.318, 7.638, 8.464], [1.129, 5.751, 12.455], [0.559, 4.453, 11.577], [4.335, 9.853, 11.822], [3.547, 0.792, 11.599], [9.407, 5.136, 14.035], [8.778, 4.847, 6.295], [7.728, 1.359, 10.887], [7.301, 9.563, 6.834], [8.658, 9.953, 6.055], [1.186, 3.319, 12.559], [3.216, 7.418, 12.276], [10.303, 7.266, 7.22], [7.538, 5.956, 12.372], [10.142, 0.188, 8.15], [4.367, 7.405, 7.525], [8.429, 4.692, 12.82], [7.586, 9.566, 8.437], [0.325, 8.695, 6.566], [10.347, 1.604, 8.918], [0.586, 2.57, 6.291], [7.597, 3.456, 13.462], [6.732, 8.081, 6.432], [9.259, 9.679, 10.462], [4.372, 8.054, 9.97], [8.184, 8.542, 20.634], [4.685, 5.819, 20.833], [1.186, 7.293, 22.219], [6.367, 7.826, 18.66], [2.927, 0.898, 22.643], [9.932, -0.543, 21.113], [4.678, 3.29, 20.637], [9.932, 4.706, 21.12], [5.637, 9.309, 14.715], [4.687, 7.292, 22.224], [7.448, 0.973, 15.192], [0.634, 1.797, 17.267], [6.433, -0.545, 21.12], [0.335, 0.114, 14.961], [6.431, 0.895, 22.648], [2.677, 4.941, 18.811], [9.935, 8.588, 22.586], [1.183, 5.819, 20.831], [0.661, 6.411, 15.102], [7.092, 0.776, 17.324], [1.182, 0.569, 20.827], [8.117, 4.541, 16.203], [8.179, 2.042, 22.224], [1.476, 8.852, 18.502], [6.372, 4.95, 19.002], [4.556, 6.092, 16.913], [7.647, 9.169, 14.815], [9.441, 4.325, 11.585], [1.179, 2.041, 22.22], [6.438, 8.589, 22.596], [1.776, 9.929, 16.746], [0.83, 7.504, 17.228], [2.934, 6.149, 22.643], [7.25, 7.174, 15.178], [2.98, 2.335, 18.489], [4.341, 1.082, 18.768], [0.76, 1.385, 13.379], [2.434, 6.155, 16.918], [9.931, 0.894, 22.644], [2.933, 4.706, 21.118], [8.184, 5.819, 20.832], [1.015, 8.485, 15.168], [1.321, 3.429, 18.397], [8.182, 0.572, 20.831], [8.144, 4.393, 18.243], [6.353, 0.212, 19.058], [2.937, 8.591, 22.594], [9.936, 6.146, 22.647], [7.831, 9.462, 16.97], [8.281, 8.249, 18.511], [4.69, 8.54, 20.638], [4.683, 0.568, 20.834], [8.703, 6.462, 17.765], [8.186, 7.293, 22.221], [6.432, 4.704, 21.121], [-0.52, 4.342, 18.996], [-0.517, 9.395, 18.962], [2.932, -0.545, 21.117], [6.422, 3.337, 22.598], [1.189, 8.54, 20.633], [1.199, 4.463, 16.652], [4.679, 2.043, 22.222], [5.176, 1.206, 16.916], [9.49, 8.355, 15.347], [4.882, 6.625, 18.777], [8.173, 3.292, 20.64], [6.436, 6.145, 22.648], [1.179, 3.29, 20.637], [8.441, 2.816, 15.175], [9.924, 3.337, 22.594], [2.928, 3.34, 22.595], [3.058, -0.378, 19.049], [4.822, 6.905, 14.725], [3.019, 5.141, 14.865], [7.976, 8.626, 12.902], [-0.164, 2.76, 14.727], [8.088, 2.461, 17.446], [4.725, 0.901, 14.55], [2.888, 7.781, 15.502], [9.058, 6.399, 15.685], [0.957, 8.342, 13.093], [2.325, 1.556, 15.064], [1.206, 4.57, 14.554]]}, "run_times": ["melt and quench of 2 cells with the learned potential PET-MAD, 64 runs (155 atoms): 3,767 to 5,596 s each on 4 vCPUs (AMD EPYC, Intel Xeon).", "r²SCAN relaxation, 128 runs (155 atoms): 109 to 782 s each on 16 vCPUs (AMD EPYC, Intel Xeon).", "HSE06 single point, 3 runs (155 atoms): 532 to 714 s each on 16 vCPUs (AMD EPYC, Intel Xeon)."]}